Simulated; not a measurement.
{"formula": "Mg4Ta2O9", "space_group": "P-3c1", "property": "formation and cohesive energy", "units": {"formation energy": "eV per atom", "cohesive energy": "eV per atom"}, "notes": ["The measured volume is a single paper's, mostly at room temperature, and other papers' can differ from it by 1 or 2%.", "These energies are for 0 K, without zero-point motion, and without spin–orbit coupling unless their method names it.", "The starting structure is a measured one from the Crystallography Open Database, with 30 atoms in the primitive cell.", "A method without structure_from relaxed the crystal itself. Its time sums all of its runs on this crystal, with any search of magnetic orders. A method with structure_from starts from that ground state, whose runs its time leaves out, and so does one with relaxed_again_from, which then relaxes the crystal by its own method. Runs on elements and free atoms, which many crystals share, are mostly left out too. Machines differ, so like runs' times can differ severalfold. K-points are counted before symmetry."], "calculated": {"the local density approximation": [{"method": "LDA", "program": "our DFT code", "notes": ["Its PAW files were made for PBE, and in tests two programs' LDA formation energies typically differed by 0.01 eV per atom, and by 0.02 in oxides."], "values": {"formation energy": -3.162}, "volume_above_measured_percent": -3.6, "vCPU_hours": 0.084, "longest_run": "Our DFT code, LDA relaxation (30 atoms, 36 k-points, 7 steps): 24 s on 4 vCPUs (AMD EPYC)"}], "GGAs": [{"method": "BLYP", "program": "our DFT code", "values": {"formation energy": -3.01}, "volume_above_measured_percent": 4.7, "vCPU_hours": 0.11, "longest_run": "Our DFT code, BLYP relaxation (30 atoms, 36 k-points, 10 steps): 44 s on 4 vCPUs (AMD EPYC)"}, {"method": "PBE", "program": "VASP 6.6.1", "values": {"formation energy": -2.818}, "volume_above_measured_percent": 2.7}, {"method": "PBE", "program": "our DFT code", "values": {"formation energy": -2.82}, "volume_above_measured_percent": 2.6, "vCPU_hours": 0.09, "longest_run": "Our DFT code, PBE relaxation (30 atoms, 36 k-points, 7 steps): 29 s on 4 vCPUs (AMD EPYC)"}, {"method": "PBEsol", "program": "our DFT code", "values": {"formation energy": -2.888}, "volume_above_measured_percent": -0.4, "vCPU_hours": 0.081, "longest_run": "Our DFT code, PBEsol relaxation (30 atoms, 36 k-points, 6 steps): 21 s on 4 vCPUs (AMD EPYC)"}, {"method": "PBEsol", "program": "VASP 6.6.1", "values": {"formation energy": -2.89}, "volume_above_measured_percent": -0.2}, {"method": "revPBE", "program": "our DFT code", "values": {"formation energy": -2.671}, "volume_above_measured_percent": 4.8, "vCPU_hours": 0.1, "longest_run": "Our DFT code, revPBE relaxation (30 atoms, 36 k-points, 7 steps): 32 s on 4 vCPUs (AMD EPYC)"}, {"method": "RPBE", "program": "our DFT code", "values": {"formation energy": -2.659}, "volume_above_measured_percent": 5.5, "vCPU_hours": 0.16, "longest_run": "Our DFT code, RPBE relaxation (30 atoms, 36 k-points, 7 steps): 26 s on 4 vCPUs (AMD EPYC)"}], "GGAs with dispersion forces": [{"method": "BEEF-vdW", "program": "VASP 6.6.1", "values": {"formation energy": -2.867}, "volume_above_measured_percent": 3.6}, {"method": "optB86b-vdW", "program": "VASP 6.6.1", "values": {"formation energy": -3.019}, "volume_above_measured_percent": 0.7}, {"method": "optB88-vdW", "program": "VASP 6.6.1", "values": {"formation energy": -3.128}, "volume_above_measured_percent": 1.2}, {"method": "PBE+D3", "program": "our DFT code", "values": {"formation energy": -2.889}, "volume_above_measured_percent": 0.2, "vCPU_hours": 0.11, "longest_run": "Our DFT code, PBE+D3 relaxation (30 atoms, 36 k-points, 6 steps): 19 s on 4 vCPUs (AMD EPYC)"}, {"method": "rev-vdW-DF2", "program": "VASP 6.6.1", "values": {"formation energy": -3.007}, "volume_above_measured_percent": 0.9}, {"method": "revPBE+D3", "program": "our DFT code", "values": {"formation energy": -2.812}, "volume_above_measured_percent": 0.1, "vCPU_hours": 0.11, "longest_run": "Our DFT code, revPBE+D3 relaxation (30 atoms, 36 k-points, 7 steps): 23 s on 4 vCPUs (AMD EPYC)"}, {"method": "rVV10", "program": "VASP 6.6.1", "values": {"formation energy": -3.04}, "volume_above_measured_percent": 2.9}, {"method": "vdW-DF-cx", "program": "VASP 6.6.1", "values": {"formation energy": -2.95}, "volume_above_measured_percent": 0.5}, {"method": "vdW-DF2", "program": "VASP 6.6.1", "values": {"formation energy": -3.21}, "volume_above_measured_percent": 5.8}, {"method": "vdW-DF3-opt2", "program": "VASP 6.6.1", "values": {"formation energy": -3.04}, "volume_above_measured_percent": 0.5}], "meta-GGAs": [{"method": "MS2", "program": "VASP 6.6.1", "values": {"formation energy": -2.903}, "volume_above_measured_percent": -1.1}, {"method": "revTPSS", "program": "VASP 6.6.1", "notes": ["In our tests this functional took one or more elements, which it isn't run on, to energies that seem too low by over 0.1 eV per atom. A compound could do the same."], "values": {"formation energy": -2.854}, "volume_above_measured_percent": 0.5}, {"method": "r²SCAN", "program": "our DFT code", "values": {"formation energy": -3.098, "cohesive energy": 6.32}, "volume_above_measured_percent": -0.5, "vCPU_hours": 0.3, "longest_run": "Our DFT code, r²SCAN single point (30 atoms, 36 k-points, spin-polarised): 45 s on 4 vCPUs (Intel Xeon)"}, {"method": "r²SCAN", "program": "VASP 6.6.1", "values": {"formation energy": -3.113, "cohesive energy": 6.31}, "volume_above_measured_percent": -0.8}, {"method": "r²SCAN", "program": "ABINIT 10.8.3", "notes": ["With this program's PAW files, the formation energies of some oxides, nitrides and fluorides lay 0.04 to 0.07 eV per atom from another program's in tests."], "values": {"formation energy": -3.09}, "volume_above_measured_percent": -0.1}, {"method": "r²SCAN+D3", "program": "our DFT code", "values": {"formation energy": -3.133}, "volume_above_measured_percent": -1.5, "vCPU_hours": 0.16, "longest_run": "Our DFT code, r²SCAN+D3 single point (30 atoms, 36 k-points, spin-polarised): 22 s on 4 vCPUs (AMD EPYC)"}, {"method": "r²SCAN+D4", "program": "our DFT code", "values": {"formation energy": -3.143}, "volume_above_measured_percent": -1.1, "vCPU_hours": 0.21, "longest_run": "Our DFT code, r²SCAN+D4 single point (30 atoms, 36 k-points, spin-polarised): 23 s on 4 vCPUs (AMD EPYC)"}, {"method": "r²SCAN+rVV10", "program": "our DFT code", "values": {"formation energy": -3.143, "cohesive energy": 6.45}, "volume_above_measured_percent": -1.3, "vCPU_hours": 0.31, "longest_run": "Our DFT code, r²SCAN+rVV10 relaxation (30 atoms, 36 k-points, 7 steps): 20 s on 16 vCPUs (AMD EPYC)"}, {"method": "SCAN", "program": "VASP 6.6.1", "values": {"formation energy": -3.115}, "volume_above_measured_percent": -1.7}, {"method": "r²SCAN+rVV10, corrected for spin–orbit coupling", "program": "our DFT code", "structure_from": "r²SCAN+rVV10", "spin_orbit_shift_from": {"formation energy": "r²SCAN+rVV10+SOC in our DFT code"}, "values": {"formation energy": -3.142}, "vCPU_hours": 0.21, "longest_run": "Our DFT code, r²SCAN+rVV10+SOC single point with band energies (30 atoms, 36 k-points, bands at 9 k-points): 48 s on 16 vCPUs (Intel Xeon)"}, {"method": "r²SCAN, corrected for spin–orbit coupling", "program": "our DFT code", "structure_from": "r²SCAN", "spin_orbit_shift_from": {"formation energy": "r²SCAN+SOC in our DFT code"}, "values": {"formation energy": -3.096}, "vCPU_hours": 0.3, "longest_run": "Our DFT code, r²SCAN+SOC single point with band energies (30 atoms, 36 k-points, bands at 9 k-points): 68 s on 16 vCPUs (AMD EPYC)"}], "hybrid functionals": [{"method": "B3LYP", "program": "our DFT code", "values": {"formation energy": -3.144}, "volume_above_measured_percent": 1.5, "vCPU_hours": 1.4, "longest_run": "Our DFT code, B3LYP single point with band energies (30 atoms, 36 k-points, bands at 1 k-point): 2.3 min on 16 vCPUs (Intel Xeon)"}, {"method": "HSE06", "program": "our DFT code", "values": {"formation energy": -2.932}, "volume_above_measured_percent": -0.5, "vCPU_hours": 0.97, "longest_run": "Our DFT code, HSE06 relaxation (30 atoms, 9 k-points, 5 steps): 94 s on 16 vCPUs (AMD EPYC)"}, {"method": "HSE06", "program": "VASP 6.6.1", "values": {"formation energy": -2.93}, "volume_above_measured_percent": -0.6}, {"method": "HSE06+D3", "program": "our DFT code", "values": {"formation energy": -2.984}, "volume_above_measured_percent": -3.1, "vCPU_hours": 1.1, "longest_run": "Our DFT code, HSE06+D3 relaxation (30 atoms, 9 k-points, 6 steps): 2.1 min on 16 vCPUs (AMD EPYC)"}, {"method": "HSEsol", "program": "our DFT code", "values": {"formation energy": -3.006}, "volume_above_measured_percent": -2.4, "vCPU_hours": 0.78, "longest_run": "Our DFT code, HSEsol relaxation (30 atoms, 9 k-points, 5 steps): 64 s on 16 vCPUs (AMD EPYC)"}, {"method": "PBE0", "program": "our DFT code", "values": {"formation energy": -2.95}, "volume_above_measured_percent": -0.5, "vCPU_hours": 0.78, "longest_run": "Our DFT code, PBE0 relaxation (30 atoms, 9 k-points, 5 steps): 79 s on 16 vCPUs (AMD EPYC)"}, {"method": "r²SCAN0", "program": "our DFT code", "values": {"formation energy": -3.138}, "volume_above_measured_percent": -2.1, "vCPU_hours": 0.91, "longest_run": "Our DFT code, r²SCAN0 relaxation (30 atoms, 9 k-points, 6 steps): 99 s on 16 vCPUs (AMD EPYC)"}, {"method": "r²SCANh", "program": "our DFT code", "values": {"formation energy": -3.114}, "volume_above_measured_percent": -1.1, "vCPU_hours": 0.84, "longest_run": "Our DFT code, r²SCANh single point with band energies (30 atoms, 36 k-points, bands at 1 k-point): 73 s on 16 vCPUs (AMD EPYC)"}, {"method": "HSE06, corrected for spin–orbit coupling", "program": "our DFT code", "structure_from": "HSE06", "spin_orbit_shift_from": {"formation energy": "r²SCAN+SOC in our DFT code"}, "values": {"formation energy": -2.931}, "vCPU_hours": 1.6, "longest_run": "Our DFT code, HSE06+SOC single point (30 atoms, 36 k-points): 2.3 min on 32 vCPUs (AMD EPYC)"}]}, "without_a_value": [{"methods": ["AM05 in VASP"], "why": "It ran, and gave no value of this that we count. Its report says: Elemental O couldn't be calculated in AM05, so there is no formation energy."}, {"methods": ["LAK in VASP"], "why": "It gave no result. The electrons did not reach self-consistency."}, {"methods": ["r²SCAN-L in VASP"], "why": "Our set-up doesn't run it."}, {"methods": ["OFR2 in VASP"], "why": "Our set-up doesn't run it."}]}